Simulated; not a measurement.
{"formula": "Cs2TlBiO4", "space_group": "I-4", "property": "refractive index and optical absorption", "method": {"name": "r²SCAN by independent particles, moved to HSE06's gap, without excitons, local fields, phonons or spin–orbit coupling", "program": "dft", "known_error": "In our tests on 54 crystals with direct gaps over 1.2 eV, it missed the refractive index measured below the gap by 3% on average, while Abbe numbers were about a quarter too high, and absorption near the edge was often only half the measured."}, "notes": ["If p, d or f levels of Tl and Bi form a band edge, spin–orbit coupling mixes them, which can brighten a weak or forbidden transition, though not one that parity forbids.", "The onsets share the error of HSE06's gap. In our tests on 56 compounds of Tl, Pb or Bi, HSE06 without spin–orbit coupling missed the measured gap by 0.5 eV on average, and was usually too wide.", "Coordinates of k are in the reciprocal axes of the conventional cell.", "The remaining notes are on the crystal's structure and ground state.", "With spin–orbit coupling a gap in r²SCAN is usually too narrow, so it needn't be nearer the real one than the gap without."], "caution": "Some of these results are doubtful; see the notes after them.", "structure": {"cell": {"a": 6.587, "c": 8.702}, "sites": [["Cs", "2a", 0, 0, 0], ["Cs", "2c", 0, 0.5, 0.25], ["Tl", "2b", 0, 0, 0.5], ["Bi", "2d", 0, 0.5, 0.75], ["O", "8g", 0.1434, 0.249, 0.6231]], "relaxed_in": "r²SCAN", "starting_structure": "a calculated one from the Alexandria database"}, "values": {"refractive_index_at_long_wavelengths": 2.19, "electronic_permittivity": 4.79, "refractive_index_at_589_nm": 3.06, "refractive_index_at_589_nm_by_polarisation": {"across c": 3.13, "along c": 2.9}, "birefringence_at_long_wavelengths": 0.11, "birefringence_at_589_nm": 0.231, "abbe_number": null, "onset_of_direct_absorption_at_1_per_μm_eV": 2.17, "onset_above_band_gap_eV": 0.46, "onset_of_direct_absorption_at_10_per_μm_eV": 2.19, "direct_absorption_at_589_nm_per_μm": 0, "efficiency_of_an_ideal_solar_cell_0.5_μm_thick_by_direct_absorption_percent": 14.1}, "ground_state": {"method": "r²SCAN", "program": "dft", "energy_above_hull_meV_per_atom": 74, "magnetic_order": "none"}, "notes_on_the_results": {"notes": ["Every transition is moved up by 0.65 eV, which makes the least direct gap 2.17 eV, as in HSE06. The band gap in HSE06 is 1.71 eV, and without phonons nothing is absorbed between the two.", "The transition across r²SCAN's least direct gap, at the zone-boundary point k = (0.5, 0.5, 0.5), is weak: its Kane energy 2|p|²/m is 0.76 eV, as a mean over polarisations (1.1 across c and 0.00 along c). The first transition at that point whose mean Kane energy is 1 eV or more lies 2.35 eV higher. But absorption is strong just above that gap, so the transition across the least direct gap doesn't describe the edge.", "Up to 9 eV, the mean ε₂, smoothed by 0.1 eV, has 5 peaks, of which the lowest in energy and the most prominent are 7.2 at 2.3 eV, 3.6 at 4.3 eV, 3.2 at 7.0 eV and 4.1 at 8.5 eV.", "The mean index doesn't rise from 656 nm to 486, where it is 2.60 and 1.93, so it has no Abbe number.", "Sunlight (AM1.5G) offers 22.3 mA/cm² above the band gap of 1.71 eV, of which a film 500 nm thick on a mirror, with no reflection at its front, absorbs 11.0 by direct transitions. With only the radiative loss of a perfect absorber with that gap, a film's efficiency would be 14.1%. With so indirect a gap a real film also absorbs with a phonon's help, as silicon does, and could be far more efficient.", "Spin–orbit coupling, which is left out, narrows the least direct gap by 0.33 eV, and may move the onsets by as much. The absorption at 589 nm could then be much stronger. A solar cell's efficiency could be far from this one.", "The remaining notes are on the crystal's structure and ground state.", "At its size, the gap in r²SCAN is typically 20 to 40% too narrow, by our tests, and can be under half the real one."]}, "run_times": {"this_property": ["HSE06 single point with band energies (8 atoms, 75 k-points, bands at 5 k-points): 22 s on 16 vCPUs (Intel Xeon).", "r²SCAN single point with independent-particle optics (8 atoms, 108 k-points, 71 bands, k·p interpolation between the k-points): 49 s on 4 vCPUs (Intel Xeon).", "r²SCAN single point with independent-particle optics (8 atoms, 108 k-points, 1 k-point for the optics, 15 empty bands): 8 s on 4 vCPUs (AMD EPYC).", "Together these used 9.7 vCPU-minutes."]}}